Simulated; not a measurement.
{"material": "amorphous Si₄₀Ge₂₁Te₃₉", "nominal_atomic_percent": {"Ge": 21.0, "Si": 40.0, "Te": 39.0}, "how_its_cells_were_made": "A learned potential (a NEP) cooled 6 melts of about 100 atoms (starting temperature 1200 K) at 0.7 K/ps, under 0.3 GPa, and another, PET-MAD, annealed them. VASP, in r²SCAN+rVV10 without spin, then relaxed each glass's atoms and volume at 0 K. The melts were cooled under a load, which was chosen to bring six trial glasses near their measured densities. So fast a quench leaves more disorder than a real glass has, and the composition may really crystallise or unmix.", "cell": "Number 4 of 6. One cell's values scatter about the glass's.", "atoms_in_the_cell": {"Ge": 21, "Si": 40, "Te": 39}, "structure": {"method": "A learned potential's quench, last relaxed in r²SCAN+rVV10 by our DFT code.", "cubic_cell_side_angstrom": 14.231, "positions_angstrom": {"Ge": [[11.85, 4.16, 4.03], [5.27, 13.68, 13.19], [2.95, 13.76, 12.28], [3.61, 13.83, 2.39], [4.62, 5.71, 9.47], [10.23, 11.44, 8.79], [8.31, 12.2, 10.2], [0.84, 1.42, 8.61], [2.99, 12.96, 9.98], [13.2, 8.87, 1.85], [3.03, 0.47, 8.26], [11.45, 8.72, 12.93], [0.9, 4.28, 1.24], [8.34, 11.32, 12.52], [13.48, 5.56, 12.0], [8.71, 12.57, 2.12], [1.16, 6.33, 8.56], [5.1, 12.13, 9.12], [1.5, 12.72, 1.63], [2.21, 11.8, 13.55], [13.25, 9.87, 4.2]], "Si": [[3.66, 2.48, 13.8], [5.22, 2.91, 12.08], [4.83, 0.87, 0.78], [13.7, 13.71, 9.29], [1.83, 1.7, 12.59], [5.23, 3.28, 6.49], [6.83, 11.21, 1.7], [13.94, 8.17, 7.92], [13.33, 7.77, 5.66], [4.78, 2.02, 8.45], [0.26, 4.62, 10.05], [4.0, 3.44, 10.15], [1.72, 2.84, 10.46], [8.43, 1.28, 13.0], [6.16, 4.97, 12.63], [0.88, 11.84, 9.76], [7.3, 2.86, 5.54], [6.64, 1.15, 4.04], [7.36, 9.18, 2.91], [14.16, 6.21, 0.01], [10.6, 11.12, 2.43], [6.45, 0.93, 11.81], [0.5, 1.97, 6.27], [4.3, 0.69, 4.41], [3.77, 2.95, 4.62], [11.93, 2.12, 11.1], [4.79, 3.95, 2.72], [0.24, 2.23, 0.04], [5.91, 5.85, 3.49], [3.34, 13.71, 6.15], [2.46, 5.68, 6.61], [0.07, 4.45, 3.57], [6.21, 11.53, 13.66], [11.94, 8.43, 9.17], [1.67, 3.81, 5.26], [8.31, 2.7, 0.7], [3.31, 4.32, 0.92], [4.76, 5.46, 7.11], [5.29, 7.03, 5.44], [6.34, 2.22, 1.98]], "Te": [[11.81, 6.75, 0.93], [2.9, 7.57, 10.05], [4.79, 11.7, 6.58], [11.62, 13.53, 7.84], [10.2, 9.09, 7.48], [8.15, 4.91, 4.22], [0.93, 13.84, 5.33], [5.92, 7.58, 1.67], [11.23, 6.58, 10.9], [12.97, 14.14, 11.69], [6.67, 10.17, 9.72], [0.52, 6.94, 3.7], [4.85, 11.62, 3.13], [12.34, 1.97, 5.47], [3.93, 6.07, 13.42], [10.44, 2.23, 1.88], [12.31, 3.43, 13.26], [1.46, 10.71, 3.48], [6.66, 0.3, 9.26], [11.87, 10.52, 10.61], [3.04, 8.07, 5.76], [6.96, 8.94, 5.44], [8.26, 5.07, 14.04], [12.22, 10.98, 0.46], [9.02, 2.13, 7.09], [11.6, 6.08, 6.16], [11.85, 12.06, 4.41], [1.2, 8.33, 0.48], [8.83, 8.93, 13.41], [9.62, 13.4, 13.94], [9.87, 8.79, 3.14], [0.62, 10.5, 11.93], [9.46, 2.19, 10.88], [6.89, 6.22, 10.59], [12.45, 3.46, 9.01], [8.63, 13.86, 4.36], [13.69, 0.28, 1.48], [4.2, 10.11, 13.14], [0.83, 10.43, 7.65]]}}, "density": {"method": "The volume that VASP's r²SCAN+rVV10 gave after the learned potential's quench.", "known_error": "It was about 4% under the measured density in 32 chalcogenide glasses and films.", "g_per_cm3": 4.39}, "thermal_conductivity": {"method": "Calculated by the harmonic theory of Allen and Feldman, in r²SCAN+rVV10 without spin, by our plane-wave PAW DFT code. That relaxed the cell's atoms again at its volume, to 0.003 eV/Å, and found its force constants by perturbation theory, at 300 eV and Γ. They were interpolated to 4×4×4 wavevectors. The long-ranged forces of the Born charges are left out in this cell, where the filled and empty levels at that k-point, which may be a defect's, lie within 0.5 eV, and the levels there are smeared by 0.05 eV. A mode's diffusivity sums its couplings to the others by the heat flux, and we gave that sum's delta function a Gaussian's standard deviation of 0.52 meV, which is four spacings of the lower half of the modes. The modes have Bose–Einstein statistics, and the structure is frozen at every temperature. Anharmonicity, the long free paths of sound waves, any electrons' heat and a film's interfaces are left out.", "known_error": "It usually reads low, and it failed its check on changes. For about 35 chalcogenide glasses and films at room temperature, it gave a median of about 0.75 of the measured value, and 0.6 to 1.15 for eight in ten. Most bulk selenides read about 0.7, as did Ge₂Sb₂Te₅, the best-measured film, while one laboratory's films and two Te-rich glasses mostly read high. It followed the changes among bulk Ge–Ga–Se glasses, but among like tellurides it did worse than assuming none. Other temperatures are unchecked, and many such glasses soften or crystallise below 600 K.", "at_300_k_w_per_m_k": 0.162, "along_x_y_and_z_at_300_k_w_per_m_k": [0.137, 0.152, 0.198], "by_temperature_w_per_m_k": {"100 K": 0.139, "150 K": 0.151, "200 K": 0.157, "250 K": 0.16, "300 K": 0.162, "400 K": 0.165, "500 K": 0.166, "600 K": 0.166}}, "run_times": ["r²SCAN+rVV10 relaxation, perturbation theory and Allen–Feldman sums in our DFT code (100 atoms): 671 s on 16 vCPUs (AMD EPYC)."]}